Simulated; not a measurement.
{"formula": "TaZn8", "space_group": "I4/mmm", "property": "relaxed structure and formation energy", "method": {"name": "r²SCAN", "program": "dft", "known_error": "On alloys and other crystals with few anions or none in our tests, it missed measured formation enthalpies by 0.05 eV per atom and volumes by 1.5% on average. Its competing phases and elements may have used any of our builds. Put on one zero, their energies agreed within 0.13 meV per atom in nine of ten, but about one magnetic run in fifty ended in another state."}, "notes": ["A learned potential took the relaxation's first steps, and DFT finished it. No distortion of lower symmetry was looked for, except any that an order of spins or orbitals brings, so the crystal may be unstable against one.", "The values with spin–orbit coupling rest on a further run, with no atom moved. All the others leave it out.", "The hull is built from a list of measured and predicted phases of these elements, in the same method. Most of those were relaxed by a learned potential and then loosely by DFT, which in a few left the potential's cell as it was.", "In our tests the cohesive energies of 22 transition metals missed by 0.4 eV per atom on average, and a compound carries its elements' errors in proportion.", "The states at the Fermi level are averaged over about 0.1 eV.", "A label such as Zn1 counts that element's sites, in the structure's order.", "The formation energy is relative to bcc Ta and hcp Zn.", "Our list of phases has no other structure of this formula, so none was compared."], "structure": {"cell": {"a": 8.197, "c": 3.861}, "sites": [["Ta", "2a", 0, 0, 0], ["Zn", "8h", 0.3266, 0.3266, 0], ["Zn", "8i", 0.3383, 0, 0]], "relaxed_in": "r²SCAN", "before_relaxation": {"source": "a calculated one from the Alexandria database", "space_group": "I4/mmm", "cell": {"a": 8.332, "c": 3.905}, "sites": [["Ta", "2a", 0, 0, 0], ["Zn", "8h", 0.328, 0.328, 0], ["Zn", "8i", 0.3375, 0, 0]]}}, "values": {"formation_energy_eV_per_atom": 0.035, "energy_above_hull_meV_per_atom": 89, "cohesive_energy_eV_per_atom": 2.16, "band_gap_eV": 0.0, "states_at_fermi_level_per_eV_per_atom": 0.4, "unenhanced_sommerfeld_coefficient_mJ_per_K2_per_mol_of_atoms": 0.94, "density_g_per_cm3": 9.01, "volume_Å3_per_atom": 14.41, "magnetic_order": "none", "formation_energy_with_spin_orbit_eV_per_atom": 0.036, "band_gap_with_spin_orbit_eV": 0.0, "states_at_fermi_level_with_spin_orbit_per_eV_per_atom": 0.4, "dimensions_of_bonding": 3, "is_polar": false, "nearest_neighbours_Å": {"Zn–Zn": 2.62, "Ta–Zn": 2.77}, "neighbours": {"Ta": "12 Zn (4 at 2.77 and 8 at 2.79 Å) [cuboctahedron]", "Zn1": "10 Zn at 2.62 to 2.84 Å and 2 Ta at 2.79 Å [cuboctahedron]", "Zn2": "11 Zn at 2.65 to 2.75 Å and 1 Ta at 2.77 Å [cuboctahedron]"}, "shortest_distances_of_other_pairs_Å": {"Ta–Ta": 3.86}, "lowest_mixture_of_other_formulas": [{"formula": "TaZn16", "space_group": "Cmcm", "share_of_atoms": 0.809, "formation_energy_eV_per_atom": -0.029, "structure_is_by_analogy": true}, {"formula": "TaZn2", "space_group": "P6_3/mmc", "share_of_atoms": 0.191, "formation_energy_eV_per_atom": -0.16, "structure_is_from": "the Materials Project"}], "energy_above_that_mixture_meV_per_atom": 89}, "notes_on_the_results": {"notes": ["No lower state came from starting with parallel or opposed spins."]}, "run_times": {"relaxation_and_ground_state": ["The learned potential PET-MAD, first guess at the structure, which DFT may not use (9 atoms): 16 s on 4 vCPUs (Intel Xeon).", "r²SCAN single point, 8 runs: from 7 s (9 atoms, 360 k-points, light settings) to 18 s (18 atoms, 160 k-points, spin-polarised, light settings) on 4 vCPUs, summing to 92 s.", "r²SCAN single point, 2 runs (18 atoms, spin-polarised, light settings): 10 s (160 k-points) and 13 s (180 k-points) on 16 vCPUs (AMD EPYC).", "r²SCAN relaxation (9 atoms, 320 k-points, 6 steps): 18 s on 4 vCPUs (AMD EPYC).", "r²SCAN relaxation (9 atoms, 648 k-points, 4 steps): 9 s on 16 vCPUs (AMD EPYC).", "r²SCAN single point with band energies (9 atoms, 320 k-points, bands at 159 k-points): 18 s on 4 vCPUs (Intel Xeon).", "r²SCAN single point with density of states (9 atoms, 192 k-points, 1,536-point k-mesh for the density of states): 14 s on 4 vCPUs (Intel Xeon).", "r²SCAN+SOC single point with density of states (9 atoms, 192 k-points, 1,536-point k-mesh for the density of states): 20 s on 16 vCPUs (AMD EPYC).", "Together these used 24 vCPU-minutes."]}}